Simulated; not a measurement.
{"formula": "WPt2", "space_group": "Cmcm", "property": "orbital make-up of the electronic states", "method": {"name": "r²SCAN, with Löwdin's projections of the states", "program": "our DFT code", "known_error": "In our tests on 61 crystals, our DFT code and VASP agreed within 0.05 eV on a centre and 1 point on a share nine times in ten, but another choice of orbitals often changes a share by 10 to 60% of itself, and typically moves a centre by 0.1 eV, or by 0.3 for an early metal's d and 0.7 for a metal's p."}, "notes": ["Our DFT code projects the states on free atoms' orbitals, made orthogonal by Löwdin's method, and our own script averages over energy, so counts and shares are approximate.", "A shell's centre is the mean energy of the middle 80% of its filled states, over all its element's atoms, and its marks are the means around their 10% and 90% points. Its count includes its share of the bonds, so a formally empty shell has one too.", "Energies are from the Fermi level, and states are counted down to −12 eV, or −17 for W 5d. A shell may have gaps between its marks, so its centre is a mean and needn't be a level. Weight in a distant band can pull a mark far out, and the centre too.", "Densities of states are of both spins, and are converged to about 5%, except beside narrow peaks and in dips. Those at the Fermi level are averaged over about 0.1 eV, so beside a steep edge they take in its tail.", "The rest of the states lies in shells that aren't named, such as most elements' outer s, or in no orbital, as between the atoms. Most metals' empty p shells aren't projected on, so their neighbours' counts and shares take in part of that weight.", "These states are calculated without spin–orbit coupling, which would split Pt 5d and W 5d."], "caution": "The crystal's structure or ground state is in some doubt; see the notes after the results.", "structure": {"cell": {"a": 8.317, "b": 4.836, "c": 4.538}, "sites": [["W", "4c", 0, 0.1797, 0.25], ["Pt", "8g", 0.1643, 0.6771, 0.25]], "relaxed_in": "r²SCAN", "starting_structure": "a calculated one from the Alexandria database"}, "values": {"filled_shells": {"W 5d": {"electrons_per_atom": 4.9, "centre_eV": -3.38, "lower_mark_eV": -6.8, "upper_mark_eV": -0.8}, "Pt 5d": {"electrons_per_atom": 8.8, "centre_eV": -4.26, "lower_mark_eV": -6.7, "upper_mark_eV": -1.6}}, "states_at_the_fermi_level_per_eV_per_atom": 0.38, "mean_states_per_eV_per_atom_in_ranges_from_the_fermi_level": {"−1.5 to 0 eV": 0.72, "−0.3 to 0 eV": 0.36, "0 to 0.3 eV": 0.46, "0 to 1.5 eV": 0.64}, "shares_at_the_fermi_level_percent": {"Pt 5d": 44, "W 5d": 43, "the rest": 14}, "states_at_the_fermi_level_per_eV_per_atom_of_its_element": {"W 5d": 0.48, "Pt 5d": 0.25}}, "ground_state": {"method": "r²SCAN", "program": "our DFT code", "energy_above_hull_meV_per_atom": 5, "magnetic_order": "none"}, "notes_on_the_results": {"notes": ["Within 1.5 eV of the Fermi level the density of states, per eV and atom and averaged over about 0.1 eV, is highest (1.12) at +1.35 eV. Within 1.5 eV of the Fermi level it is lowest (0.34) at −0.15 eV.", "The remaining notes are on the crystal's structure and ground state.", "The crystal lies 5 meV per atom above another structure of this formula, one from the Materials Project in space group Immm."]}, "run_times": {"this_property": ["Our DFT code, r²SCAN single point with density of states (6 atoms, 648 k-points, 3,840-point k-mesh for the density of states): 15 s on 16 vCPUs (AMD EPYC)."]}}